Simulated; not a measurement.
{"formula": "Cu5Ag2", "space_group": "C2/m", "property": "plasma frequency and Fermi velocity", "method": {"name": "r²SCAN", "program": "The DFT code and BoltzTraP2 26.3.1", "known_error": "In our tests on 28 metals, its plasma frequencies missed the measured ones by 13% in the median and were mostly too high, most of all in the magnets Fe and FeSn, at 1.7 and 2.6 times the measured."}, "notes": ["BoltzTraP2 interpolated the bands from 15202 irreducible k-points. The sums over the Fermi surface are at 300 K, without spin–orbit coupling. The plasma frequency is Drude's, unscreened. All electrons are taken to have one mean free path λ, which isn't calculated. Correlations that make electrons heavier are left out."], "structure": {"cell": {"a": 10.724, "b": 2.716, "c": 6.597, "beta": 106.24}, "sites": [["Cu", "2a", 0, 0, 0], ["Cu", "4i", 0.2907, 0, 0.867], ["Cu", "4i", 0.4116, 0, 0.246], ["Ag", "4i", 0.1282, 0, 0.4287]], "relaxed_in": "r²SCAN", "starting_structure": "a calculated one from the Open Quantum Materials Database"}, "values": {"plasma_frequency_eV": 8.15, "rms_fermi_velocity_1e5_m_per_s": 10.9, "resistivity_times_mean_free_path_1e-16_ohm_m2": 8.27, "lowest_plasma_frequency_eV": 7.95, "highest_plasma_frequency_eV": 8.24, "resistivity_times_mean_free_path_along_best_axis_1e-16_ohm_m2": 7.8, "resistivity_times_mean_free_path_along_worst_axis_1e-16_ohm_m2": 8.81}, "ground_state": {"method": "r²SCAN", "program": "dft", "energy_above_hull_meV_per_atom": 85, "magnetic_order": "none"}, "notes_on_the_results": {"notes": ["The plasma frequency is 7.95 eV at 8° from the normal to the ab plane and 8.24 across that direction, with a root mean square of 8.15. On their own k-mesh, these sums have 0.28 states per eV and atom at the Fermi level.", "The resistivity times λ is 7.80 × 10⁻¹⁶ Ω m² along b, 8.27 at 10° from a and 8.81 at 10° from the normal to the ab plane, with a harmonic mean of 8.27."]}, "run_times": {"this_property": ["r²SCAN single point with band energies, 27 runs (7 atoms, 480 k-points): from 12 s (bands at 257 k-points) to 44 s (bands at 1,086 k-points) on 16 vCPUs (Intel Xeon), summing to 9.9 min.", "BoltzTraP2, band interpolation and Boltzmann transport, 3 runs (7 atoms, 5 bands): from 12 s (614 irreducible k-points) to 21 s (1,828 irreducible k-points) on 4 vCPUs (AMD EPYC), summing to 48 s.", "BoltzTraP2, band interpolation and Boltzmann transport, 2 runs (7 atoms, 5 bands): 1.7 min (5,201 irreducible k-points) and 12 min (15,202 irreducible k-points) on 32 vCPUs.", "Together these used 10 vCPU-hours."]}}